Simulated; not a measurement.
{"formula": "AuNp(PO4)2", "space_group": "P-1", "property": "Mössbauer parameters", "of": {"nucleus": "237Np"}, "method": {"name": "r²SCAN", "program": "dft", "known_error": "In our tests its isomer shifts missed 6 measured ones by 6 mm/s on average, of a range of 92."}, "notes": ["The parameters are for atoms at rest. They are calculated with harder PAW data than usual. Velocities are for the γ ray of 59.54 keV. They are calculated without the U, on the structure and in the magnetic order that r²SCAN+U gave. The coupling is eQVzz, for the ground level's tabulated quadrupole moment Q of +3886 mb (Stone, IAEA, INDC(NDS)-0833, 2021).", "The isomer shift is against NpAl₂, from the density at the nucleus by a straight line that is fitted to the measured shifts of 6 sites. So few sites, of which only one is in a metal, make the known error itself unsure. The one of Np(VI) was missed by 16 mm/s when it was left out of the fit. We haven't compared this nucleus's calculated couplings with measured ones.", "Spin–orbit coupling is left out, which can move the gradients at and beside Au and Np. In our tests it moved some heavy elements' by next to nothing, and Bi's in Bi₂Se₃ by over half.", "The gradients are those of the magnetic state, whose order, uneven filling of the orbitals or slight distortion can give a site a gradient or an asymmetry that the structure's symmetry forbids.", "The remaining notes are on the crystal's structure and ground state.", "The ground state's moments on neptunium are the spins alone, without the orbital moments that spin–orbit coupling brings. The real moments on neptunium, and their order, may be quite different, or they may vanish.", "The ground state's two gaps alone don't show whether spin–orbit coupling has inverted the bands.", "With spin–orbit coupling a gap in r²SCAN+U is usually too narrow, unless the bands are inverted, so it needn't be nearer the real one than the gap without.", "r²SCAN+U can choose the wrong magnetic order, or give one to a crystal that really has none."], "caution": "The crystal's structure or ground state is in some doubt; see the notes after the results.", "structure": {"cell": {"a": 5.298, "b": 5.5, "c": 8.443, "alpha": 76.37, "beta": 76.74, "gamma": 62.24}, "sites": [["Au", "1a", 0, 0, 0], ["Np", "1b", 0, 0, 0.5], ["P", "2i", 0.2979, 0.299, 0.7081], ["O", "2i", 0.1757, 0.2589, 0.8864], ["O", "2i", 0.1815, 0.2052, 0.5927], ["O", "2i", 0.2302, 0.6079, 0.6491], ["O", "2i", 0.3686, 0.8706, 0.3158]], "relaxed_in": "r²SCAN+U (U = 1 eV on Np)", "starting_structure": "a calculated one from the Alexandria database"}, "values": {"sites": {"Np": {"isomer_shift_mm_per_s": -34, "quadrupole_coupling_mm_per_s": null}}}, "ground_state": {"method": "r²SCAN+U", "program": "dft", "energy_above_hull_meV_per_atom": 102, "magnetic_order": "ferromagnetic", "kind_of_order_is_decided_in_this_method": false}, "notes_on_the_results": {"notes": ["At Np the calculation gives a quadrupole coupling eQVzz of +27.21 mm/s, from Vzz = +13.9 at 53° to its shortest bond (to O) and η = 0.63, with Vzz in 10²¹ V/m².", "No quadrupole coupling is given as a value, since the f shell may be partly filled, and this calculation can't be relied on for which of its orbitals are filled.", "No hyperfine field is given, since at Np it usually comes mostly from the 5f electrons' orbital moment, which needs spin–orbit coupling.", "The remaining notes are on the crystal's structure and ground state.", "The crystal's relaxation began in space group C2/m with 12 atoms in the primitive cell, and didn't keep that symmetry.", "The magnetic order is undecided, since the lowest states are too close to rank with confidence.", "The electrons with a U may settle in several states, and this is the lowest that a search found in this cell. An order of f orbitals can distort a crystal far more here than it really does."]}, "run_times": {"this_property": ["r²SCAN single point (12 atoms, 60 k-points, spin-polarised): 69 s on 4 vCPUs (Intel Xeon).", "r²SCAN single point (12 atoms, 210 k-points, spin-polarised): 55 s on 16 vCPUs (Intel Xeon).", "r²SCAN single point with electric field gradients (12 atoms, 210 k-points, spin-polarised, 800 eV cutoff): 3.1 min on 16 vCPUs (Intel Xeon).", "Together these used 70 vCPU-minutes."]}}